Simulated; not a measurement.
{"formula": "Ti2RuAl", "space_group": "P4/mmm", "property": "magnetic ground state among collinear orders", "method": {"name": "r²SCAN", "program": "dft", "known_error": "On metals with no moment on V to Ni or in an f shell in our tests, it told rightly whether a magnet has a net moment or is an antiferromagnet in 4 of 7, gave moments to 7 of 18 that have no magnetic order, and made weak magnets' moments several times too large. Its competing phases and elements may have used any of our builds. Put on one zero, their energies agreed within 0.13 meV per atom in nine of ten, but about one magnetic run in fifty ended in another state."}, "notes": ["The moments are spins alone, and a site's is that within a sphere whose radius is about 0.4 of its atom's shortest bond."], "caution": "Some of these results are doubtful; see the notes after them.", "values": {"magnetic_order": "antiferromagnetic", "kind_of_order_is_decided_in_this_method": false, "net_moment_μB_per_formula_unit": 0.0, "site_moments_μB": {"Ti": [0.18, -0.18]}, "list_of_orders": [{"order": "the ground state's order (spins opposed in all of the Ti–Ti pairs at 2.91 Å)", "energy_meV_per_magnetic_atom": -0.4}, {"order": "parallel spins (0.1 μB on Ti)", "energy_meV_per_magnetic_atom": 0}, {"order": "no moments", "energy_meV_per_magnetic_atom": 2.7}]}, "structure": {"cell": {"a": 3.14, "c": 6.144}, "sites": [["Ti", "2g", 0, 0, 0.2375], ["Ru", "1c", 0.5, 0.5, 0], ["Al", "1d", 0.5, 0.5, 0.5]], "relaxed_in": "r²SCAN", "starting_structure": "a calculated one from the Alexandria database"}, "ground_state": {"method": "r²SCAN", "program": "dft", "energy_above_hull_meV_per_atom": 92}, "notes_on_the_results": {"notes": ["By their coarse meshes of k-points, the list's energies can be several meV off.", "The magnetic order is undecided, since the lowest states are too close to rank with confidence. One of them has a net moment of 0.3 μB per formula unit, and the values are for another. Spins are opposed in all of the Ti–Ti pairs at 2.92 Å and in none at 3.14 Å. The spins form (001) layers 2.9 to 3.2 Å apart, two up and two down. Only some starts reach its moments, and DFT often gives such a metal moments that the real one lacks, so this one's may not be real.", "This is the lowest state found from 13 collinear starts. The list's distances and energies, per Ti, are from rougher runs with fewer k-points, on the structure relaxed from parallel spins. With the two compared states relaxed and with the full k-points, this state lies 1.5 meV per Ti below parallel spins."]}}